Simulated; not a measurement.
{"formula": "Pb5Ti5O14", "space_group": "P1", "property": "point defect", "of": {"defect": "Ti vacancy", "site": ["Ti", "1a", 0.6155, 0.9598, 0.7982]}, "method": {"name": "HSE06 supercell at one k-point, with the atoms held where r²SCAN left them after a search in PBEsol, and corrected for its size", "program": "VASP 6.6.1, with our DFT code for the band gap and the permittivities, and pydefect 0.10.1 for the correction"}, "notes": ["Only the nearest neighbours are listed, so longer bonds may be left out."], "caution": "Some of these results are doubtful; see the notes after them.", "structure": {"cell": {"a": 6.003, "b": 7.093, "c": 8.505, "alpha": 77.42, "beta": 72.6, "gamma": 82.58}, "sites": [["Pb", "1a", 0, 0, 0], ["Pb", "1a", 0.1799, 0.8269, 0.6375], ["Pb", "1a", 0.4112, 0.6271, 0.2199], ["Pb", "1a", 0.6113, 0.429, 0.8156], ["Pb", "1a", 0.8039, 0.2216, 0.4088], ["Ti", "1a", 0.0509, 0.5223, 0.0145], ["Ti", "1a", 0.226, 0.3504, 0.602], ["Ti", "1a", 0.4351, 0.1352, 0.2098], ["Ti", "1a", 0.6155, 0.9598, 0.7982], ["Ti", "1a", 0.8335, 0.7419, 0.4054], ["O", "1a", -0.0089, 0.2037, 0.6751], ["O", "1a", -0.0026, 0.6831, 0.1817], ["O", "1a", 0.0916, 0.5857, 0.4852], ["O", "1a", 0.1903, 0.4918, 0.7851], ["O", "1a", 0.2039, 0.9879, 0.285], ["O", "1a", 0.3009, 0.3761, 0.0868], ["O", "1a", 0.3989, 0.2881, 0.3832], ["O", "1a", 0.4219, 0.7766, 0.8882], ["O", "1a", 0.4803, 0.1863, 0.6861], ["O", "1a", 0.6016, 0.0802, 0.9836], ["O", "1a", 0.6103, 0.5847, 0.4809], ["O", "1a", 0.6917, 0.9776, 0.2868], ["O", "1a", 0.7962, 0.8851, 0.5879], ["O", "1a", 0.7973, 0.3976, 0.0805]], "relaxed_in": "r²SCAN", "starting_structure": "a calculated one from the Alexandria database"}, "values": {"host_band_gap_eV": 1.38, "stable_charges": null, "transition_levels": [{"charges": "+2/0", "above_valence_band_eV": null, "below_conduction_band_eV": null}, {"charges": "0/-2", "above_valence_band_eV": null, "below_conduction_band_eV": null}]}, "ground_state": {"method": "r²SCAN", "program": "our DFT code", "energy_above_hull_meV_per_atom": 104, "magnetic_order": "none"}, "notes_on_the_results": {"notes": ["Charges from +2 to −2 were calculated, in a supercell of 72 atoms whose images lie 9.8 Å apart. There, at one mean-value k-point, away from Γ, VASP relaxed 18 defect structures with PBEsol, and then, with r²SCAN, the best at each charge that the defect held. A relaxation stops, often at its first step in the second functional, once it is predicted to gain under 4 meV more in the first or 8 meV in the second, and that gain is counted. One that runs out of steps may have up to 50 meV left. The size correction (after Kumagai and Oba) uses a static permittivity of 18 to 66 by axis. Of three sites it is on the one that is lowest at a charge of 0, by 0.22 and 1.67 eV in PBEsol. Its other charges were started only there, and on another site its levels may differ. Of the five sites that Ti has, only three were calculated.", "VASP then ran HSE06 on three of the defect's structures and on the perfect cell, with the atoms held. Those are the states that were stable in r²SCAN or might become so, and the hybrid hasn't tested any other charge. The valence-band top is the perfect cell's highest level, moved by r²SCAN's step from its k-point to the true top, and the gap of 1.4 eV is HSE06's by our DFT code. These values leave out spin–orbit coupling, which widens the ground state's gap by 0.06 eV.", "As the Fermi level rises through the gap, the defect's charge seems to go from +2 to 0, then −2. (+2/0) isn't settled: at a charge of +1, its electron might trap itself in so polar a crystal, and no distortion that would trap it was calculated. Whatever that state's energy, the charges +2 and 0 cross 0.62 eV above the valence-band top and 0.76 eV below the conduction-band bottom. The charge of 0 may not be stable at all, since the state at a charge of +1 may lie lower. (0/−2) isn't settled: at a charge of −1, its hole might trap itself in so polar a crystal, and no distortion that would trap it was calculated. Whatever that state's energy, the charges 0 and −2 cross 0.85 eV above the valence-band top and 0.53 eV below the conduction-band bottom. The charge of 0 may not be stable at all, since the state at a charge of −1 may lie lower.", "Counting from the valence-band top, the study from r²SCAN's energies, in the same gap, has (+2/0) unsettled at 0.53 eV; (0/−2) unsettled at 0.75 eV.", "At a charge of 0, one O atom nearby moves 3.1 Å away from the site, and then has 2 Ti at 2.00 to 2.03 Å and 1 Pb at 2.43 Å. At a charge of −2, one O atom nearby moves 3.1 Å away from the site, and then has 2 Ti at 2.02 Å and 1 Pb at 2.43 Å. At a charge of +2, one O atom nearby moves 3.1 Å away from the site, and then has 2 Ti at 2.03 Å and 1 Pb at 2.40 Å.", "The study in r²SCAN has these doubts, which the hybrid hasn't tested. Two or more of the vacancy's holes can bond the anions around it in many ways, and the search began from few of those. In our tests on cations' vacancies a wider one lowered some states by over 1 eV, and changed the stable charges of 25 of 38, mostly by adding a positive one low in the gap. So at the charges that hold that many holes the energy may be too high, and a stable charge or a level may be missing or wrong.", "The remaining notes are on the crystal's structure and ground state.", "At its size, the gap in r²SCAN is typically 20 to 40% too narrow, by our tests, and can be under half the real one."], "on_the_method": {"known_error": "This sort of defect wasn't checked systematically, but donors' levels deeper than 0.1 eV were 0.3 eV from measured ones on average, and anion vacancies' 0.5 eV."}}, "run_times": {"this_property": ["Our DFT code, r²SCAN single point (24 atoms, 32 k-points): 29 s on 4 vCPUs (AMD EPYC).", "Our DFT code, r²SCAN single point (24 atoms, 120 k-points): 26 s on 16 vCPUs (AMD EPYC).", "Our DFT code, HSE06 single point with band energies (24 atoms, 48 k-points, bands at 6 k-points): 5.8 min on 32 vCPUs (AMD EPYC).", "Our DFT code, r²SCAN single point with band energies (24 atoms, 60 k-points, bands at 4 k-points): 18 s on 16 vCPUs (AMD EPYC).", "Our DFT code, r²SCAN DFPT Γ-point phonons, permittivity and Born charges with their ground state (24 atoms, 75 k-points, further k-points of its own for the field's response): 4.3 min on 16 vCPUs (AMD EPYC).", "pydefect, finite-size charge corrections, 19 runs: 2 to 3 s each on 4 vCPUs, summing to 46 s.", "Its runs, timed or not, include those on the perfect crystal, and the semilocal search for the defect's structures."]}}